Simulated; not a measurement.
{"formula": "SrMoO4", "space_group": "P2_1/c", "property": "point defect", "of": {"defect": "interstitial Sr"}, "method": {"name": "r²SCAN supercell at one k-point, searched from several starting structures in PBEsol, corrected for its size, and set against HSE06's band edges", "program": "VASP 6.6.1, with our DFT code for the band edges and the permittivity, and pydefect 0.10.1 for the correction"}, "notes": ["Charges from +2 to 0 were calculated, in a supercell of 72 atoms whose images lie 10.3 Å apart. There, at one mean-value k-point, away from Γ, VASP relaxed six defect structures with PBEsol, and then, with r²SCAN, the best at each charge that the defect held. A relaxation stops, often at its first step in the second functional, once it is predicted to gain under 4 meV more in the first or 8 meV in the second, and that gain is counted. One that runs out of steps may have up to 50 meV left. The size correction (after Kumagai and Oba) uses a static permittivity of 7.6 to 11.5 by axis.", "Only its likeliest places were calculated, so a lower one may have been missed. Only the nearest neighbours are listed, so longer bonds may be left out.", "The remaining notes are on the crystal's structure and ground state.", "In a wide-gap oxide of Ti, V, Nb, Ta, Mo or W, the gap in r²SCAN is typically 0 to 15% below the measured edge of absorption, by our tests."], "caution": "Some of these results are doubtful; see the notes after them.", "values": {"stable_charges": null, "transition_levels": null, "formation_energy_with_fermi_level_at_valence_band_top_eV": null, "formation_energy_with_fermi_level_in_mid_gap_eV": null}, "structure": {"cell": {"a": 7.088, "b": 7.521, "c": 8.726, "beta": 126.66}, "sites": [["Sr", "4e", 0.1727, 0.1522, 0.2731], ["Mo", "4e", 0.3152, 0.6653, 0.1965], ["O", "4e", 0.1239, 0.6498, 0.6116], ["O", "4e", 0.1845, 0.0025, 0.7486], ["O", "4e", 0.3373, 0.6043, 0.0128], ["O", "4e", 0.392, 0.2188, 0.113]], "relaxed_in": "r²SCAN", "starting_structure": "a guess, made by putting other elements into another crystal's structure, and relaxing or resizing it with learned potentials"}, "ground_state": {"method": "r²SCAN", "program": "our DFT code", "energy_above_hull_meV_per_atom": 53, "magnetic_order": "none"}, "notes_on_the_results": {"notes": ["The band edges are HSE06's, by our DFT code, 5.7 eV apart. Aligned by the mean electrostatic potential, HSE06's valence-band top lies 0.71 eV below r²SCAN's, and its conduction-band bottom 0.40 eV above r²SCAN's, whose gap is 4.64 eV with the supercell's settings. Unless it is said below, a deep level stays put while those edges move, so its depth changes by that edge's shift.", "The defect's levels aren't settled, since at a charge of 0 the whole cell rearranged. Started from the same rearrangement, the perfect supercell gains nothing that matters in PBEsol, so the rearrangement is the defect's own, and reaches too far for this cell.", "The study goes on without counting those runs of the defect, so none of the numbers below is settled. That leaves no calculated state at a charge of 0, though one there may be stable. It may lie far lower, so any formation energy below may be far too high, and any charge beyond those that were calculated is a guess. As the Fermi level rises through the gap, the defect's charge goes from +2 to +1, then 0. (+2/+1) lies 4.33 eV above the valence-band top and 1.41 eV below the conduction-band bottom. (+1/0) isn't settled: at a charge of 0, a state that holds its electron may be missing. It isn't known whether the defect can turn negative.", "At a charge of +2, it has 7 O at 2.40 to 2.82 Å, and 2 O atoms have moved 0.8 to 1.1 Å off their sites. At a charge of +1, with one unpaired electron and 80% of the atoms' spin on two Mo, it has 7 O at 2.38 to 2.73 Å, and 2 O atoms have moved 0.8 to 1.1 Å away from it.", "Formation energy, not settled: 0.55 eV with the Fermi level in mid-gap (−5.20 eV at the valence-band top and 4.63 eV or less at the conduction-band bottom), under the conditions of growth that favour the defect most, with a chemical potential, counted from the element at 0 K, of −3.07 eV for Sr, in equilibrium with solid Sr₃MoO₆ (structure by analogy) and solid SrMoO₃ from the Materials Project. Under the conditions that favour it least, it costs 3.86 eV more. Where the energy is below zero, the defect would form until it had moved the Fermi level.", "At a charge of +1 the defect can capture a hole from the valence-band top, which frees 4.33 eV. Its luminescence isn't settled, since its levels aren't, so these numbers are only for information. The atoms then move, by 2.6 amu^½ Å in mass-weighted distance, and give 0.75 eV to phonons, so the emission peaks at 3.59 eV. Of that relaxation, 0.31 eV is the correction for the cell's size, mostly for the ions' polarisation beyond it. The motion and its forces are only those within the cell. By the forces that set off that motion, the phonons' mean energy is 75 meV, and so the Huang–Rhys factor is 9.9. That makes the band 0.56 eV wide at half its height in the cold, and 0.59 eV at 300 K. The two states' parabolas cross 4.3 eV up, which is the classical barrier to capture without light. Any error in HSE06's gap passes into these energies.", "At a charge of 0 at least one starting structure didn't settle, or rearranged the whole cell, and is left out.", "These further numbers aren't settled. A state at a charge of 0 isn't counted, since the whole cell rearranged. If it is counted, then by r²SCAN's own states, at +2, +1 and 0, (+1/0) lies 0.77 eV below the conduction-band bottom.", "The remaining notes are on the crystal's structure and ground state.", "The crystal lies 53 meV per atom above another structure of this formula, one from the Materials Project in space group I4_1/a."], "on_the_method": {"known_error": "This sort of defect wasn't checked systematically, but donors' levels deeper than 0.1 eV were 0.4 eV from measured ones on average, and anion vacancies' 0.6 eV; formation energies were 0.5 eV off for Schottky and Frenkel pairs, nearly all in halides, and a like calculation of neutral oxygen vacancies was 0.8 eV off."}}, "run_times": {"this_property": ["Our DFT code, r²SCAN single point (24 atoms, 30 k-points): 12 s on 4 vCPUs (AMD EPYC).", "Our DFT code, HSE06 single point with band energies (24 atoms, 20 k-points, bands at 5 k-points): 2.6 min on 16 vCPUs (AMD EPYC).", "Our DFT code, r²SCAN single point with band energies (24 atoms, 48 k-points, bands at 4 k-points): 15 s on 4 vCPUs (AMD EPYC).", "Our DFT code, r²SCAN DFPT Γ-point phonons, permittivity and Born charges with their ground state (24 atoms, 30 k-points, further k-points of its own for the field's response): 71 s on 16 vCPUs (AMD EPYC).", "pydefect, finite-size charge corrections, 8 runs: 2 to 3 s each on 4 vCPUs, summing to 17 s.", "Its runs, timed or not, include those on the perfect crystal, and any on an element, but not those behind its hull of competing phases."]}}